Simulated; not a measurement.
{"formula": "C39H31NO4S", "space_group": "P1", "property": "band gap", "method": {"name": "HSE06, without phonons or spin–orbit coupling, but for the values that name the coupling", "program": "dft", "known_error": ""}, "notes": ["Coordinates of k are in the reciprocal axes of the conventional cell."], "values": {"band_gap_eV": 3.27, "gap_type": "direct", "valence_top_at": "zone-boundary point k = (0, 0.5, 0)", "conduction_bottom_at": "zone-boundary point k = (0, 0.5, 0)", "least_direct_gap_eV": 3.27, "band_gap_with_spin_orbit_eV": 3.27}, "structure": {"cell": {"a": 9.402, "b": 10.062, "c": 10.055, "alpha": 114.54, "beta": 115.58, "gamma": 94.39}, "sites": [["C", "1a", 0, 0, 0], ["C", "1a", 0.0071, 0.9284, 0.5964], ["C", "1a", 0.0258, 0.2177, 0.868], ["C", "1a", 0.0703, 0.5383, 0.4479], ["C", "1a", 0.0547, 0.3381, 0.8434], ["C", "1a", 0.0944, 0.6913, 0.5531], ["C", "1a", 0.1646, 0.1447, 0.8811], ["C", "1a", 0.2022, 0.3497, 0.8292], ["C", "1a", 0.2092, 0.929, 0.338], ["C", "1a", 0.2693, 0.8121, 0.3557], ["C", "1a", 0.2667, 0.2323, 0.844], ["C", "1a", 0.2682, 0.1657, 0.0613], ["C", "1a", 0.2749, 0.4504, 0.7985], ["C", "1a", 0.3159, 0.0559, 0.3684], ["C", "1a", 0.3706, 0.9312, 0.0215], ["C", "1a", 0.3989, 0.209, 0.8208], ["C", "1a", 0.4033, 0.0893, 0.0827], ["C", "1a", 0.4092, 0.4284, 0.7766], ["C", "1a", 0.4348, 0.8208, 0.4055], ["C", "1a", 0.4695, 0.3086, 0.7858], ["C", "1a", 0.4825, 0.0693, 0.4234], ["C", "1a", 0.4968, 0.6906, 0.4161], ["C", "1a", 0.5, 0.8682, 0.0534], ["C", "1a", 0.541, 0.9521, 0.4423], ["C", "1a", 0.568, 0.1823, 0.1775], ["C", "1a", 0.6636, 0.9624, 0.1485], ["C", "1a", 0.6977, 0.1199, 0.211], ["C", "1a", 0.7501, 0.6219, 0.7662], ["C", "1a", 0.793, 0.5411, 0.6461], ["C", "1a", 0.8116, 0.525, 0.23], ["C", "1a", 0.8074, 0.61, 0.9122], ["C", "1a", 0.8378, 0.6791, 0.3327], ["C", "1a", 0.861, 0.0492, 0.9077], ["C", "1a", 0.8792, 0.1531, 0.8603], ["C", "1a", 0.8933, 0.4496, 0.6724], ["C", "1a", 0.9292, 0.4553, 0.2865], ["C", "1a", 0.9059, 0.5169, 0.9378], ["C", "1a", 0.95, 0.4358, 0.8184], ["C", "1a", 0.9793, 0.7624, 0.4947], ["H", "1a", 0.0137, 0.9001, 0.9114], ["H", "1a", 0.0819, 0.9237, 0.3043], ["H", "1a", 0.1607, 0.4828, 0.4899], ["H", "1a", 0.2048, 0.7577, 0.6782], ["H", "1a", 0.1867, 0.7129, 0.3315], ["H", "1a", 0.2249, 0.5413, 0.7874], ["H", "1a", 0.2441, 0.8569, 0.9525], ["H", "1a", 0.3291, 0.2896, 0.1441], ["H", "1a", 0.4293, 0.6266, 0.4472], ["H", "1a", 0.4459, 0.1153, 0.8269], ["H", "1a", 0.4652, 0.502, 0.7471], ["H", "1a", 0.4813, 0.6085, 0.2936], ["H", "1a", 0.4728, 0.7457, 0.0079], ["H", "1a", 0.5649, 0.17, 0.45], ["H", "1a", 0.5716, 0.2924, 0.7641], ["H", "1a", 0.5948, 0.3057, 0.2288], ["H", "1a", 0.629, 0.7326, 0.5103], ["H", "1a", 0.6707, 0.9627, 0.4839], ["H", "1a", 0.6716, 0.6933, 0.7456], ["H", "1a", 0.7013, 0.4596, 0.1046], ["H", "1a", 0.7479, 0.5484, 0.5311], ["H", "1a", 0.7658, 0.9155, 0.1798], ["H", "1a", 0.7498, 0.7366, 0.2901], ["H", "1a", 0.7403, 0.0014, 0.8858], ["H", "1a", 0.7732, 0.1893, 0.8053], ["H", "1a", 0.7738, 0.6719, 0.0061], ["H", "1a", 0.8254, 0.1926, 0.2876], ["H", "1a", 0.9122, 0.3365, 0.2041], ["H", "1a", 0.9258, 0.3857, 0.5784], ["H", "1a", 0.951, 0.5077, 0.0515], ["H", "1a", 0.9695, 0.9631, 0.0748], ["O", "1a", 0.0952, 0.1961, 0.3477], ["O", "1a", 0.107, 0.9808, 0.7643], ["O", "1a", 0.3685, 0.3318, 0.4076], ["O", "1a", 0.9489, 0.0069, 0.5367], ["N", "1a", 0.1585, 0.1251, 0.1171], ["S", "1a", 0.2345, 0.1931, 0.3222]], "relaxed_in": "r²SCAN+rVV10", "starting_structure": "a measured one from the Crystallography Open Database"}, "ground_state": {"method": "r²SCAN+rVV10", "program": "dft", "energy_above_hull_meV_per_atom": 208, "band_gap_eV": 2.6, "magnetic_order": "none"}, "notes_on_the_results": {"notes": ["The valence bands are as high at the zone-boundary point k = (0, 0.5, −0.5), to within 0.01 eV.", "Spin–orbit coupling doesn't change the gap in r²SCAN on this structure, and so is taken not to change HSE06's."]}, "run_times": {"this_property": ["HSE06 single point with band energies (76 atoms, 12 k-points, bands at 6 k-points): 77 s on 32 vCPUs (Intel Xeon).", "r²SCAN single point, 2 runs (76 atoms): 34 s (3×3×3 k-mesh) and 1.9 min (4×4×4 k-mesh) on 16 vCPUs (Intel Xeon).", "r²SCAN single point with band energies, 2 runs (76 atoms, 3×3×3 k-mesh): 36 s (bands at 14 k-points) and 2.1 min (bands at 68 k-points) on 16 vCPUs (Intel Xeon).", "r²SCAN+SOC single point with band energies (76 atoms, 3×3×3 k-mesh, with a search for the band edges over many further k-points): 7.0 min on 16 vCPUs (Intel Xeon).", "Together these used 3.9 vCPU-hours.", "Of these, the runs added for a study of the band edges with spin–orbit coupling (methods run: r²SCAN, r²SCAN+SOC) used 3.3 vCPU-hours.", "A calculation may also rest on runs that weren't added for it."]}}